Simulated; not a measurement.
{"formula": "Ti2Ni3Pd3", "space_group": "Pmmm", "property": "orbital make-up of the electronic states", "method": {"name": "r²SCAN, with Löwdin's projections of the states", "program": "our DFT code", "known_error": "In our tests on 61 crystals, our DFT code and VASP agreed within 0.05 eV on a centre and 1 point on a share nine times in ten, but another choice of orbitals often changes a share by 10 to 60% of itself, and typically moves a centre by 0.1 eV, or by 0.3 for an early metal's d and 0.7 for a metal's p."}, "notes": ["Our DFT code projects the states on free atoms' orbitals, made orthogonal by Löwdin's method, and our own script averages over energy, so counts and shares are approximate.", "A shell's centre is the mean energy of the middle 80% of its filled states, over all its element's atoms, and its marks are the means around their 10% and 90% points. Its count includes its share of the bonds, so a formally empty shell has one too.", "Energies are from the Fermi level, and states are counted down to −12 eV, or −17 for Ti 3d. A shell may have gaps between its marks, so its centre is a mean and needn't be a level. Weight in a distant band can pull a mark far out, and the centre too.", "Densities of states are of both spins, and are converged to about 5%, except beside narrow peaks and in dips. Those at the Fermi level are averaged over about 0.1 eV, so beside a steep edge they take in its tail.", "The rest of the states lies in shells that aren't named, such as most elements' outer s, or in no orbital, as between the atoms. Most metals' empty p shells aren't projected on, so their neighbours' counts and shares take in part of that weight."], "structure": {"cell": {"a": 3.747, "b": 3.77, "c": 7.439}, "sites": [["Ti", "2q", 0, 0, 0.2432], ["Ni", "1b", 0.5, 0, 0], ["Ni", "2t", 0.5, 0.5, 0.2437], ["Pd", "1d", 0.5, 0, 0.5], ["Pd", "1e", 0, 0.5, 0], ["Pd", "1g", 0, 0.5, 0.5]], "relaxed_in": "r²SCAN", "starting_structure": "a calculated one from the Alexandria database"}, "values": {"filled_shells": {"Ti 3d": {"electrons_per_atom": 2.8, "centre_eV": -3.22, "lower_mark_eV": -5.7, "upper_mark_eV": -1.2}, "Ni 3d": {"electrons_per_atom": 8.9, "centre_eV": -2.3, "lower_mark_eV": -4.1, "upper_mark_eV": -1.2}, "Pd 4d": {"electrons_per_atom": 9.2, "centre_eV": -4.38, "lower_mark_eV": -5.9, "upper_mark_eV": -2.1}}, "states_at_the_fermi_level_per_eV_per_atom": 0.25, "mean_states_per_eV_per_atom_in_ranges_from_the_fermi_level": {"−1.5 to 0 eV": 0.65, "−0.3 to 0 eV": 0.099, "0 to 0.3 eV": 1.07, "0 to 1.5 eV": 1.4}, "shares_at_the_fermi_level_percent": {"Ti 3d": 58, "Ni 3d": 16, "Pd 4d": 7, "the rest": 19}, "states_at_the_fermi_level_per_eV_per_atom_of_its_element": {"Ti 3d": 0.57, "Ni 3d": 0.11, "Pd 4d": 0.045}}, "ground_state": {"method": "r²SCAN", "program": "our DFT code", "energy_above_hull_meV_per_atom": 61, "magnetic_order": "none"}, "notes_on_the_results": {"notes": ["Within 1.5 eV of the Fermi level the density of states, per eV and atom and averaged over about 0.1 eV, is highest (2.67) at +0.35 eV. It stays above half of that from +0.18 to +0.88 eV. Within 1.5 eV of the Fermi level it is lowest (0.055) at −0.35 eV."]}, "run_times": {"this_property": ["Our DFT code, r²SCAN single point with density of states (8 atoms, 500 k-points, 2,754-point k-mesh for the density of states): 20 s on 16 vCPUs (AMD EPYC)."]}}